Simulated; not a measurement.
{"formula": "LiZnF3", "space_group": "R3c", "property": "electric field gradients and quadrupole couplings", "method": {"name": "r²SCAN", "program": "dft", "known_error": "In our tests on 74 crystals, 83 quadrupole couplings of various elements lay typically 10% from the measured ones, and within 25% four times in five, though small ones can be far off."}, "notes": ["The gradients are for atoms at rest. Vzz is the tensor's principal value of largest size. A coupling is the size of eQVzz/h, for the isotope's tabulated quadrupole moment Q (Stone, IAEA, INDC(NDS)-0833, 2021).", "The remaining notes are on the crystal's structure and ground state.", "The gap of a halide in r²SCAN is typically 25 to 35% too narrow, by our tests."], "structure": {"cell": {"a": 5.065, "c": 13.77}, "sites": [["Li", "6a", 0, 0, 0], ["Zn", "6a", 0, 0, 0.2069], ["F", "18b", 0.0021, 0.3092, 0.1071]], "relaxed_in": "r²SCAN", "starting_structure": "a calculated one, made by putting other elements into a structure from the Materials Project or the Crystallography Open Database and relaxing it with the learned potential PET-OMat"}, "values": {"sites": {"Li": {"Vzz_1e21_V_per_m2": 0.047, "asymmetry": 0.0, "isotope": "7Li", "quadrupole_coupling_size_MHz": 0.046, "highest_NQR_line_MHz": 0.023}, "Zn": {"Vzz_1e21_V_per_m2": 0.96, "asymmetry": 0.0, "Vzz_axis": "along c", "isotope": "67Zn", "quadrupole_coupling_size_MHz": 2.83, "highest_NQR_line_MHz": 0.85}, "F": {"Vzz_1e21_V_per_m2": 6.77, "asymmetry": 0.37}}}, "ground_state": {"method": "r²SCAN", "program": "dft", "energy_above_hull_meV_per_atom": 6, "magnetic_order": "none"}, "run_times": {"this_property": ["r²SCAN single point with electric field gradients (10 atoms, 432 k-points): 17 s on 4 vCPUs (Intel Xeon)."]}}